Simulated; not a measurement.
{"material": "amorphous SiO₂/largely crystalline HfO₂ with an oxide layer of 75% Sr and 25% Ti", "family": "dipole layers between amorphous silica and largely crystalline hafnia", "design": {"dopant": "Ti", "codopant": "Sr", "share": 75}, "added_cations_1e14_per_cm2": {"Sr": 5.44, "Ti": 1.81}, "method": "Learned potentials made this structure. NEP89 quenched the two films, and PET-MAD relaxed them, and then, with every mass set to 25 u, melted the middle of the stack at 5000 K, held it at 3200 K for 4.5 ps, cooled it to 1400 K in 9 ps and then to 100 K, and relaxed it. r²SCAN at 500 eV (PAW, Γ point, dipole correction) then relaxed it for up to 12 steps, towards 0.12 eV/Å. Atoms tagged 0 stayed where the potentials put them, and those tagged 2 moved as one body. The undoped stacks' and crystalline oxides' values were calculated beforehand in the DFT code, with the same PAW files. A threshold shift is the vacuum step of a blank, which is the same stack with a layer of HfO₂, less this stack's.", "check_against_measurements": "This method missed its check: for six elements, differences between mean shifts were 0.32 V off, where 0.25 was allowed and predicting no change gives 0.44. That supports a large change's direction, and not its size. The other quantities are unchecked. Measured with Sr alone, in other stacks: the most negative of five caps of unknown dose (Kirsch et al., Applied Physics Letters, 2008), whose shifts were 0.25 to 0.6 V in size (Sivasubramani et al., VLSI Symposium 2007). Measured with Ti alone, in other stacks: about +0.25 V for 1 nm of its oxide (Maeng et al., Applied Physics Letters 96, 082905, 2010).", "limits": "There is no silicon channel, gate metal or fixed charge, and the layer was put at the interface by hand. The potentials have no explicit long-range electrostatics. PET-MAD's energies favour large dipoles more than r²SCAN's do, so it probably exaggerates differences between layers. The slab's free faces can set its gap. The melt's height is fixed by an assumed volume for each oxide, which the added thickness mostly repeats.", "note": "This is one small glass. Its step scatters from glass to glass by 0.6 to 1.2 V, depending on the layer, so only the mean of many is a prediction. A state's shares are as the DFT code divides it among the atoms, and another division would give other shares.", "zero_of_the_shifts": "The blank only adds HfO₂ to HfO₂, which should shift nothing, yet its vacuum step lies 0.26 ± 0.05 V from that of the stack with no layer, for an unknown cause. So the zero of these shifts is unsure by about that much, and those from the blank were mostly more negative than the measured ones.", "threshold_shift_of_all_cells_V": {"mean": -0.927, "standard_error": 0.08, "cells": 128, "mean_from_the_stack_with_no_layer": -0.662}, "r2SCAN": {"vacuum_step_hafnia_less_silica_eV": -1.567, "slab_gap_eV": 3.496, "highest_filled_state_shares": {"O": 0.94, "Si": 0.04, "Hf": 0.0, "Sr": 0.01, "Ti": 0.0}, "lowest_empty_state_shares": {"O": 0.22, "Si": 0.01, "Hf": 0.02, "Sr": 0.01, "Ti": 0.74}, "threshold_shift_V": 0.008, "largest_force_left_eV_per_angstrom": 0.107, "dopants": {"Sr": {"effective_coordination_number": 5.09, "oxygen_bond_angstrom": 2.524, "share_of_its_oxygens_on_Si": 0.58, "share_of_its_oxygens_on_Hf": 0.38}, "Ti": {"effective_coordination_number": 3.69, "oxygen_bond_angstrom": 1.811, "share_of_its_oxygens_on_Si": 0.29, "share_of_its_oxygens_on_Hf": 0.29}}, "Si_O_Si_bridges": 42, "oxygens_on_one_Si": 12, "O_O_bonds": 0}, "structure_from_the_learned_potentials": {"cell_angstrom": [10.5, 10.5, 29.0], "elements": "O O Si O O O O Si Si O O Si O O O Si O O Si Si Si O O Si O O O Si O O Si Si O O O O O Si Si O O O Si Si O O Si O O Si O O O O O O O O O Si O Si Si O O O O Si Si O O Si O Hf O Hf O Hf Hf O O Hf Hf O O O O Hf O O O O O O O Hf O Hf O Hf O Hf O O Hf O O Hf O O O Hf O Hf O O O O O Hf O O O Hf O O O O Hf Hf O Hf Hf Hf O O O Hf O O O O O Hf Sr O O Ti O Ti O Sr O Sr O O Sr O O Sr O Sr", "tags": "011101000101001110010010000011001100010010101110111010100001101011110111112211121121222211222112111112122111222222221111121112121221121222211222111111111111111111", "positions_angstrom": [[2.293, 9.936, 7.133], [7.736, 0.678, 10.121], [1.327, 7.495, 16.345], [3.268, 4.612, 11.022], [10.026, 10.475, 7.338], [9.786, 6.802, 11.934], [7.614, 9.796, 6.029], [3.198, 8.731, 6.539], [0.568, 2.601, 8.606], [8.028, 9.835, 14.657], [9.346, 1.275, 5.241], [7.043, 8.659, 14.311], [1.461, 1.271, 8.614], [9.196, 4.045, 5.373], [4.351, 1.599, 12.344], [6.105, 6.037, 9.787], [7.623, 7.492, 13.257], [6.15, 9.936, 8.185], [1.002, 10.329, 8.033], [8.941, 3.72, 12.965], [3.392, 6.002, 7.415], [3.493, 7.612, 7.692], [6.443, 7.786, 15.584], [0.441, 7.893, 5.738], [5.853, 1.203, 6.223], [0.282, 7.858, 7.38], [1.754, 5.787, 7.482], [6.083, 5.442, 6.68], [7.344, 6.851, 10.609], [5.035, 0.229, 10.332], [0.398, 6.431, 8.19], [9.341, 2.633, 6.162], [5.416, 1.307, 15.076], [3.653, 2.398, 9.872], [2.081, 8.043, 5.467], [0.166, 2.857, 7.064], [4.703, 9.292, 6.057], [3.114, 3.889, 9.574], [6.062, 10.117, 6.569], [10.09, 9.16, 5.157], [4.336, 6.083, 12.883], [6.029, 2.026, 8.684], [3.682, 6.165, 11.439], [9.2, 10.286, 5.933], [0.862, 9.496, 9.398], [1.522, 3.754, 9.223], [0.961, 10.15, 10.88], [9.614, 5.577, 7.595], [10.21, 0.621, 11.211], [3.805, 1.145, 10.874], [9.714, 2.464, 9.496], [6.267, 6.156, 8.124], [4.65, 6.79, 10.285], [4.55, 5.86, 6.214], [0.809, 8.814, 11.754], [10.116, 6.56, 5.227], [7.469, 5.895, 5.907], [5.995, 3.833, 6.684], [8.076, 2.392, 7.142], [6.288, 0.569, 9.357], [5.652, 9.273, 13.57], [9.087, 5.544, 6.018], [9.006, 1.582, 10.667], [3.85, 4.76, 8.385], [1.75, 6.472, 15.22], [2.129, 6.708, 11.741], [6.06, 4.551, 10.284], [0.672, 7.271, 11.267], [6.465, 2.39, 7.166], [8.454, 2.533, 11.864], [0.509, 6.73, 9.738], [8.17, 6.605, 12.0], [6.449, 4.625, 20.135], [8.097, 0.696, 19.692], [4.65, 0.478, 21.833], [8.142, 1.74, 23.412], [3.127, 10.27, 14.27], [1.149, 5.816, 19.681], [2.997, 3.391, 18.337], [6.388, 2.891, 23.841], [4.402, 3.87, 14.46], [6.372, 8.504, 18.411], [9.888, 4.325, 22.31], [7.993, 2.082, 18.171], [4.649, 5.728, 21.828], [9.895, 0.449, 23.786], [1.138, 0.483, 21.829], [4.644, 6.987, 23.409], [4.599, 4.649, 18.243], [2.887, 4.572, 20.172], [9.897, 8.14, 23.839], [8.145, 8.456, 22.026], [4.647, 8.454, 22.021], [6.371, 1.825, 20.041], [8.022, 5.047, 12.458], [4.643, 1.74, 23.412], [10.016, 1.818, 19.7], [4.633, 6.014, 19.722], [8.106, 9.858, 18.113], [6.397, 3.328, 18.532], [4.65, 9.847, 18.183], [1.139, 1.74, 23.411], [2.649, 1.769, 19.475], [1.139, 3.207, 22.02], [1.141, 6.991, 23.406], [2.921, 9.838, 20.173], [10.492, 3.936, 13.041], [9.811, 3.219, 18.254], [6.398, 0.45, 23.784], [4.642, 3.202, 22.017], [2.891, 5.698, 23.771], [9.895, 9.577, 22.313], [8.137, 5.733, 21.829], [2.89, 4.321, 22.307], [8.139, 3.206, 22.022], [1.133, 5.731, 21.826], [4.656, 7.358, 18.1], [1.089, 9.796, 18.249], [6.402, 9.801, 20.086], [9.724, 8.578, 18.276], [1.128, 4.288, 18.251], [2.892, 8.138, 23.837], [2.898, 2.743, 16.425], [4.655, 0.716, 19.656], [9.873, 4.616, 20.164], [6.392, 5.698, 23.785], [9.969, 7.111, 19.683], [6.392, 8.14, 23.843], [2.99, 8.54, 18.49], [6.398, 9.573, 22.315], [8.15, 0.482, 21.831], [1.072, 0.531, 19.806], [8.202, 5.965, 19.662], [6.39, 4.325, 22.312], [1.438, 7.002, 17.94], [9.89, 2.892, 23.839], [2.892, 0.448, 23.78], [8.143, 6.988, 23.413], [2.891, 2.889, 23.837], [6.414, 7.131, 19.905], [9.8, 9.802, 20.151], [1.144, 8.457, 22.015], [9.888, 5.699, 23.781], [2.895, 9.573, 22.312], [5.8, 3.739, 12.407], [10.326, 2.134, 16.749], [2.414, 0.345, 11.105], [4.654, 0.323, 13.739], [2.532, 8.636, 16.442], [4.724, 2.866, 15.81], [8.13, 3.422, 14.331], [4.039, 7.681, 14.695], [2.877, 7.102, 19.96], [7.6, 5.547, 15.721], [4.767, 2.123, 18.146], [6.302, 3.57, 16.486], [8.006, 1.428, 15.698], [8.058, 7.315, 18.017], [8.242, 4.639, 18.084], [1.572, 0.526, 16.031], [10.361, 8.208, 16.368], [2.094, 4.619, 13.766]]}, "structure_after_r2SCAN": {"cell_angstrom": [10.5, 10.5, 29.0], "elements": "O O Si O O O O Si Si O O Si O O O Si O O Si Si Si O O Si O O O Si O O Si Si O O O O O Si Si O O O Si Si O O Si O O Si O O O O O O O O O Si O Si Si O O O O Si Si O O Si O Hf O Hf O Hf Hf O O Hf Hf O O O O Hf O O O O O O O Hf O Hf O Hf O Hf O O Hf O O Hf O O O Hf O Hf O O O O O Hf O O O Hf O O O O Hf Hf O Hf Hf Hf O O O Hf O O O O O Hf Sr O O Ti O Ti O Sr O Sr O O Sr O O Sr O Sr", "tags": "011101000101001110010010000011001100010010101110111010100001101011110111112211121121222211222112111112122111222222221111121112121221121222211222111111111111111111", "positions_angstrom": [[2.293, 9.936, 7.133], [7.755, 0.602, 10.057], [1.325, 6.879, 16.143], [3.26, 4.556, 10.994], [10.026, 10.475, 7.338], [9.841, 6.748, 11.985], [7.614, 9.796, 6.029], [3.198, 8.731, 6.539], [0.568, 2.601, 8.606], [8.189, 9.492, 14.62], [9.346, 1.275, 5.241], [7.115, 8.38, 14.36], [1.461, 1.271, 8.614], [9.196, 4.045, 5.373], [4.302, 1.517, 12.345], [6.139, 5.994, 9.79], [7.633, 7.089, 13.406], [6.15, 9.936, 8.185], [1.002, 10.329, 8.033], [9.071, 3.523, 12.874], [3.392, 6.002, 7.415], [3.493, 7.612, 7.692], [6.462, 7.641, 15.718], [0.441, 7.893, 5.738], [5.853, 1.203, 6.223], [0.282, 7.858, 7.38], [1.754, 5.787, 7.482], [6.083, 5.442, 6.68], [7.379, 6.757, 10.669], [5.053, 0.217, 10.341], [0.398, 6.431, 8.19], [9.341, 2.633, 6.162], [5.51, 1.003, 14.844], [3.645, 2.361, 9.843], [2.081, 8.043, 5.467], [0.166, 2.857, 7.064], [4.703, 9.292, 6.057], [3.113, 3.858, 9.541], [6.062, 10.117, 6.569], [10.09, 9.16, 5.157], [4.436, 5.889, 12.826], [6.029, 2.026, 8.684], [3.733, 6.084, 11.422], [9.2, 10.286, 5.933], [0.882, 9.454, 9.369], [1.521, 3.751, 9.21], [0.973, 10.082, 10.853], [9.614, 5.577, 7.595], [10.212, 0.534, 11.183], [3.792, 1.116, 10.854], [9.721, 2.434, 9.507], [6.267, 6.156, 8.124], [4.69, 6.742, 10.277], [4.55, 5.86, 6.214], [0.833, 8.76, 11.746], [10.116, 6.56, 5.227], [7.469, 5.895, 5.907], [5.995, 3.833, 6.684], [8.076, 2.392, 7.142], [6.291, 0.562, 9.343], [5.784, 8.981, 13.532], [9.087, 5.544, 6.018], [9.016, 1.488, 10.623], [3.85, 4.76, 8.385], [1.835, 5.936, 14.99], [2.214, 6.699, 11.709], [6.07, 4.493, 10.236], [0.722, 7.206, 11.286], [6.465, 2.39, 7.166], [8.409, 2.339, 11.863], [0.512, 6.695, 9.749], [8.242, 6.428, 12.023], [6.419, 4.041, 19.943], [8.064, 0.081, 19.486], [4.623, -0.126, 21.619], [8.115, 1.135, 23.198], [3.254, 9.894, 14.125], [1.156, 5.23, 19.472], [2.979, 2.819, 18.118], [6.361, 2.286, 23.627], [4.606, 3.686, 14.397], [6.34, 7.928, 18.07], [9.861, 3.721, 22.095], [7.996, 1.499, 17.996], [4.623, 5.123, 21.613], [9.868, -0.155, 23.572], [1.112, -0.121, 21.614], [4.617, 6.383, 23.195], [4.591, 4.07, 17.999], [2.888, 3.965, 19.952], [9.871, 7.536, 23.625], [8.119, 7.851, 21.812], [4.62, 7.85, 21.806], [6.352, 1.226, 19.854], [8.19, 4.832, 12.309], [4.616, 1.136, 23.198], [9.993, 1.211, 19.54], [4.623, 5.437, 19.492], [8.088, 9.266, 17.906], [6.396, 2.732, 18.373], [4.593, 9.278, 17.927], [1.113, 1.136, 23.196], [2.586, 1.146, 19.165], [1.112, 2.603, 21.805], [1.114, 6.386, 23.192], [2.889, 9.243, 19.956], [10.636, 3.588, 12.794], [9.809, 2.644, 18.131], [6.372, -0.155, 23.569], [4.615, 2.597, 21.803], [2.865, 5.094, 23.557], [9.868, 8.973, 22.098], [8.111, 5.129, 21.614], [2.864, 3.716, 22.092], [8.113, 2.602, 21.807], [1.107, 5.126, 21.612], [4.602, 6.773, 17.844], [1.012, 9.18, 18.034], [6.349, 9.211, 19.834], [9.684, 7.99, 18.062], [1.114, 3.704, 18.068], [2.865, 7.533, 23.623], [2.947, 2.309, 16.158], [4.636, 0.108, 19.432], [9.866, 4.021, 19.976], [6.366, 5.094, 23.571], [9.98, 6.508, 19.433], [6.365, 7.535, 23.628], [2.959, 7.948, 18.278], [6.371, 8.969, 22.1], [8.123, -0.122, 21.616], [1.036, -0.085, 19.591], [8.183, 5.394, 19.467], [6.364, 3.72, 22.097], [1.551, 6.357, 17.711], [9.863, 2.287, 23.625], [2.865, -0.156, 23.565], [8.117, 6.383, 23.199], [2.864, 2.285, 23.623], [6.379, 6.545, 19.62], [9.764, 9.188, 19.951], [1.118, 7.853, 21.801], [9.862, 5.095, 23.567], [2.868, 8.969, 22.098], [5.927, 3.582, 12.32], [10.371, 1.586, 16.612], [2.414, 0.297, 11.075], [4.736, 0.021, 13.549], [2.423, 8.127, 16.236], [4.8, 2.536, 15.652], [8.354, 3.302, 14.302], [4.089, 7.39, 14.64], [2.869, 6.52, 19.776], [7.68, 5.23, 15.692], [4.755, 1.559, 17.962], [6.417, 3.063, 16.351], [8.095, 1.161, 15.482], [8.04, 6.708, 17.807], [8.257, 4.061, 17.934], [1.628, 0.079, 15.824], [10.287, 7.4, 16.203], [2.27, 4.129, 13.581]]}, "run_times": ["melt and quench of 2 cells with the learned potential PET-MAD, 64 runs (162 atoms): 2,042 to 5,028 s each on 4 vCPUs (AMD EPYC, Intel Xeon).", "r²SCAN relaxation, 128 runs (162 atoms): 118 to 1,230 s each on 16 vCPUs (AMD EPYC, Intel Xeon).", "HSE06 single point, 4 runs (162 atoms): 370 to 527 s each on 16 vCPUs (AMD EPYC)."]}